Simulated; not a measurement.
{"material": "amorphous SiO₂/largely crystalline HfO₂ with an oxide layer of 75% Cs and 25% Mg", "family": "dipole layers between amorphous silica and largely crystalline hafnia", "design": {"dopant": "Cs", "codopant": "Mg", "share": 25}, "added_cations_1e14_per_cm2": {"Cs": 5.44, "Mg": 1.81}, "method": "Learned potentials made this structure. NEP89 quenched the two films, and PET-MAD relaxed them, and then, with every mass set to 25 u, melted the middle of the stack at 5000 K, held it at 3200 K for 4.5 ps, cooled it to 1400 K in 9 ps and then to 100 K, and relaxed it. r²SCAN at 500 eV (PAW, Γ point, dipole correction) then relaxed it for up to 12 steps, towards 0.12 eV/Å. Atoms tagged 0 stayed where the potentials put them, and those tagged 2 moved as one body. The undoped stacks' and crystalline oxides' values were calculated beforehand in the DFT code, with the same PAW files. A threshold shift is the vacuum step of a blank, which is the same stack with a layer of HfO₂, less this stack's.", "check_against_measurements": "This method missed its check: for six elements, differences between mean shifts were 0.32 V off, where 0.25 was allowed and predicting no change gives 0.44. That supports a large change's direction, and not its size. The other quantities are unchecked. No measured shift was compared for Cs.", "limits": "There is no silicon channel, gate metal or fixed charge, and the layer was put at the interface by hand. The potentials have no explicit long-range electrostatics. PET-MAD's energies favour large dipoles more than r²SCAN's do, so it probably exaggerates differences between layers. The slab's free faces can set its gap. The melt's height is fixed by an assumed volume for each oxide, which the added thickness mostly repeats.", "note": "This is one small glass. Its step scatters from glass to glass by 0.6 to 1.2 V, depending on the layer, so only the mean of many is a prediction. A state's shares are as the DFT code divides it among the atoms, and another division would give other shares.", "zero_of_the_shifts": "The blank only adds HfO₂ to HfO₂, which should shift nothing, yet its vacuum step lies 0.26 ± 0.05 V from that of the stack with no layer, for an unknown cause. So the zero of these shifts is unsure by about that much, and those from the blank were mostly more negative than the measured ones.", "threshold_shift_of_all_cells_V": {"mean": -1.752, "standard_error": 0.116, "cells": 122, "mean_from_the_stack_with_no_layer": -1.481}, "r2SCAN": {"vacuum_step_hafnia_less_silica_eV": 1.395, "slab_gap_eV": 2.509, "highest_filled_state_shares": {"Si": 0.0, "O": 0.93, "Hf": 0.06, "Cs": 0.01, "Mg": 0.0}, "lowest_empty_state_shares": {"Si": 0.21, "O": 0.67, "Hf": 0.0, "Cs": 0.09, "Mg": 0.03}, "threshold_shift_V": -2.869, "largest_force_left_eV_per_angstrom": 0.256, "dopants": {"Cs": {"effective_coordination_number": 5.12, "oxygen_bond_angstrom": 3.052, "share_of_its_oxygens_on_Si": 0.4, "share_of_its_oxygens_on_Hf": 0.72}, "Mg": {"effective_coordination_number": 3.82, "oxygen_bond_angstrom": 2.006, "share_of_its_oxygens_on_Si": 0.22, "share_of_its_oxygens_on_Hf": 0.78}}, "Si_O_Si_bridges": 45, "oxygens_on_one_Si": 6, "O_O_bonds": 0}, "structure_from_the_learned_potentials": {"cell_angstrom": [10.5, 10.5, 30.0], "elements": "Si Si O O O O O Si O O Si O O O Si O O O Si O O Si Si O O O O Si O O O O Si O Si O Si O Si O O O O O Si O Si Si Si O O Si Si O O O O O O Si O O O O O Si O Si Si O Si O O O O Hf O Hf Hf Hf O O O O O O Hf Hf Hf O O O Hf Hf Hf O O O O O Hf O O O O Hf Hf O O Hf O Hf O O O Hf Hf O O O Hf Hf O O Hf O Hf Hf O Hf O Hf O O O O O O O O O O O O O Cs O O Cs O Cs Mg Cs Mg Cs Cs O", "tags": "0001110101000000110010010001101100011110110111111000000001011011000101102221221221121121121221121121222211112222121212121211112221221111111122221111111111111", "positions_angstrom": [[7.484, 8.54, 6.306], [7.099, 0.85, 6.294], [1.597, 6.34, 5.963], [5.457, 0.588, 12.076], [5.429, 4.508, 12.236], [8.155, 0.171, 11.751], [4.735, 9.194, 8.972], [1.89, 9.287, 11.723], [6.748, 2.186, 5.428], [9.991, 1.898, 11.348], [2.865, 2.581, 6.43], [6.34, 3.605, 7.538], [8.898, 7.745, 6.352], [1.711, 3.65, 5.994], [1.023, 4.974, 6.605], [5.766, 0.5, 7.194], [2.866, 5.257, 12.37], [0.91, 3.163, 18.409], [5.43, 6.338, 6.069], [4.28, 2.982, 5.79], [6.964, 2.549, 11.191], [6.027, 9.98, 8.444], [9.657, 0.68, 8.124], [8.015, 4.806, 12.221], [5.428, 6.012, 7.684], [2.886, 7.628, 7.92], [1.308, 4.886, 8.207], [3.919, 4.128, 11.841], [1.276, 6.364, 10.553], [9.919, 5.189, 6.413], [6.612, 0.33, 9.695], [0.366, 5.822, 13.059], [6.574, 5.019, 8.321], [10.076, 2.051, 8.919], [5.82, 3.424, 5.997], [1.618, 2.852, 10.314], [6.797, 0.95, 11.166], [3.632, 2.6, 12.494], [1.572, 6.306, 12.166], [6.456, 7.503, 5.639], [3.719, 1.321, 10.235], [10.068, 4.485, 10.018], [7.07, 8.876, 7.854], [8.652, 8.877, 17.209], [6.832, 4.192, 11.397], [6.591, 4.814, 9.91], [7.396, 9.948, 17.265], [3.916, 1.11, 11.832], [9.646, 0.299, 11.04], [3.097, 2.569, 8.03], [2.08, 8.963, 5.834], [1.762, 10.338, 6.664], [2.645, 7.499, 6.315], [8.332, 1.097, 7.314], [2.472, 10.2, 8.108], [7.482, 9.965, 5.494], [10.321, 6.966, 8.364], [2.457, 8.89, 10.284], [4.007, 6.961, 5.626], [0.467, 5.724, 9.32], [2.865, 10.463, 12.366], [2.395, 1.121, 5.91], [9.525, 10.267, 9.493], [3.869, 3.947, 10.222], [0.201, 0.15, 6.994], [9.241, 6.435, 7.242], [7.943, 5.784, 7.934], [0.02, 2.922, 10.153], [3.154, 8.936, 8.842], [0.343, 9.892, 11.733], [3.058, 2.681, 9.603], [5.884, 4.93, 5.341], [5.634, 4.124, 22.642], [5.636, 7.625, 22.636], [8.161, 0.631, 22.836], [0.179, 8.366, 18.209], [8.158, 7.629, 22.833], [4.377, 0.624, 24.219], [3.698, 0.532, 20.648], [9.627, 4.127, 24.231], [2.907, 7.621, 22.826], [8.644, 4.649, 17.392], [1.815, 5.95, 20.995], [0.386, 0.637, 22.638], [10.167, 1.974, 16.574], [9.413, 6.924, 19.194], [4.378, 4.122, 24.225], [9.376, 2.853, 18.168], [1.457, 1.374, 17.379], [5.667, 2.376, 24.599], [3.992, 2.243, 21.551], [0.383, 4.125, 22.648], [9.627, 7.628, 24.22], [8.561, 6.688, 16.831], [8.016, 5.296, 19.43], [3.228, 2.37, 24.654], [3.281, 3.984, 19.65], [6.951, 2.302, 21.062], [0.419, 9.379, 24.582], [10.115, 9.308, 19.986], [1.795, 9.375, 23.115], [0.385, 7.623, 22.638], [2.911, 0.628, 22.829], [3.228, 9.372, 24.64], [7.227, 6.351, 20.941], [0.475, 0.514, 20.512], [5.071, 3.398, 20.427], [6.974, 6.784, 18.251], [8.477, 5.883, 24.653], [9.63, 0.629, 24.223], [5.638, 0.635, 22.64], [1.791, 2.375, 23.128], [7.755, 0.987, 17.891], [5.667, 9.376, 24.587], [9.66, 4.182, 19.856], [7.043, 5.877, 23.125], [2.934, 7.634, 20.462], [8.159, 4.128, 22.845], [4.491, 9.157, 20.402], [3.229, 5.878, 24.651], [6.127, 7.863, 19.876], [7.046, 9.379, 23.123], [2.023, 9.534, 21.089], [6.662, 10.032, 15.857], [7.202, 0.703, 19.919], [8.138, 6.647, 14.917], [4.376, 7.622, 24.215], [1.791, 5.872, 23.127], [8.48, 9.378, 24.651], [1.29, 4.075, 20.257], [0.418, 5.879, 24.599], [7.043, 2.379, 23.13], [1.376, 2.313, 21.093], [9.335, 1.424, 19.762], [7.35, 9.346, 20.943], [2.803, 1.758, 16.127], [4.515, 6.692, 19.78], [2.185, 0.741, 19.243], [2.019, 7.781, 18.75], [0.892, 9.954, 17.178], [8.479, 2.377, 24.659], [5.667, 5.876, 24.591], [0.419, 2.374, 24.602], [2.908, 4.124, 22.842], [10.495, 7.047, 16.687], [9.819, 9.774, 14.76], [6.534, 4.005, 19.113], [5.212, 1.341, 19.476], [3.898, 9.37, 16.967], [1.963, 7.89, 12.568], [5.652, 2.528, 16.448], [9.177, 7.886, 20.966], [2.96, 5.438, 17.237], [8.999, 5.785, 13.47], [0.971, 2.962, 14.085], [6.052, 8.293, 13.641], [6.448, 9.481, 18.54]]}, "structure_after_r2SCAN": {"cell_angstrom": [10.5, 10.5, 30.0], "elements": "Si Si O O O O O Si O O Si O O O Si O O O Si O O Si Si O O O O Si O O O O Si O Si O Si O Si O O O O O Si O Si Si Si O O Si Si O O O O O O Si O O O O O Si O Si Si O Si O O O O Hf O Hf Hf Hf O O O O O O Hf Hf Hf O O O Hf Hf Hf O O O O O Hf O O O O Hf Hf O O Hf O Hf O O O Hf Hf O O O Hf Hf O O Hf O Hf Hf O Hf O Hf O O O O O O O O O O O O O Cs O O Cs O Cs Mg Cs Mg Cs Cs O", "tags": "0001110101000000110010010001101100011110110111111000000001011011000101102221221221121121121221121121222211112222121212121211112221221111111122221111111111111", "positions_angstrom": [[7.484, 8.54, 6.306], [7.099, 0.85, 6.294], [1.597, 6.34, 5.963], [5.459, 0.569, 12.072], [5.474, 4.453, 12.232], [8.16, 0.149, 11.736], [4.735, 9.194, 8.972], [1.898, 9.263, 11.725], [6.748, 2.186, 5.428], [10.005, 1.879, 11.35], [2.865, 2.581, 6.43], [6.34, 3.605, 7.538], [8.898, 7.745, 6.352], [1.711, 3.65, 5.994], [1.023, 4.974, 6.605], [5.766, 0.5, 7.194], [2.978, 5.282, 12.344], [1.453, 1.954, 18.403], [5.43, 6.338, 6.069], [4.28, 2.982, 5.79], [6.955, 2.502, 11.125], [6.027, 9.98, 8.444], [9.657, 0.68, 8.124], [8.062, 4.748, 12.101], [5.428, 6.012, 7.684], [2.886, 7.628, 7.92], [1.308, 4.886, 8.207], [3.953, 4.085, 11.847], [1.337, 6.33, 10.521], [9.919, 5.189, 6.413], [6.621, 0.304, 9.686], [0.458, 5.706, 13.0], [6.574, 5.019, 8.321], [10.076, 2.051, 8.919], [5.82, 3.424, 5.997], [1.621, 2.864, 10.286], [6.797, 0.904, 11.172], [3.64, 2.577, 12.501], [1.643, 6.257, 12.14], [6.456, 7.503, 5.639], [3.705, 1.291, 10.243], [10.07, 4.475, 10.005], [7.07, 8.876, 7.854], [9.2, 7.735, 17.249], [6.843, 4.129, 11.357], [6.566, 4.801, 9.893], [7.943, 8.787, 17.339], [3.91, 1.08, 11.851], [9.66, 0.284, 11.057], [3.097, 2.569, 8.03], [2.08, 8.963, 5.834], [1.762, 10.338, 6.664], [2.645, 7.499, 6.315], [8.332, 1.097, 7.314], [2.472, 10.2, 8.108], [7.482, 9.965, 5.494], [10.321, 6.966, 8.364], [2.462, 8.874, 10.274], [4.007, 6.961, 5.626], [0.47, 5.711, 9.33], [2.87, 10.428, 12.355], [2.395, 1.121, 5.91], [9.532, 10.267, 9.486], [3.902, 3.907, 10.223], [0.201, 0.15, 6.994], [9.241, 6.435, 7.242], [7.943, 5.784, 7.934], [0.022, 2.907, 10.171], [3.154, 8.936, 8.842], [0.349, 9.849, 11.706], [3.066, 2.657, 9.615], [5.884, 4.93, 5.341], [6.222, 2.927, 22.647], [6.224, 6.428, 22.64], [8.749, -0.566, 22.841], [0.794, 7.144, 18.144], [8.746, 6.432, 22.838], [4.965, -0.572, 24.224], [4.248, -0.642, 20.651], [10.215, 2.93, 24.236], [3.495, 6.424, 22.831], [9.178, 3.464, 17.402], [2.361, 4.756, 20.985], [0.975, -0.56, 22.643], [10.698, 0.803, 16.579], [9.922, 5.718, 19.114], [4.967, 2.926, 24.23], [9.905, 1.634, 18.208], [2.005, 0.172, 17.349], [6.255, 1.18, 24.604], [4.572, 1.049, 21.582], [0.971, 2.928, 22.653], [10.215, 6.431, 24.225], [9.009, 5.574, 16.932], [8.562, 4.077, 19.452], [3.816, 1.174, 24.659], [3.863, 2.785, 19.671], [7.534, 1.151, 21.054], [1.007, 8.182, 24.587], [10.74, 8.075, 19.916], [2.384, 8.178, 23.12], [0.973, 6.426, 22.642], [3.499, -0.569, 22.834], [3.816, 8.176, 24.645], [7.839, 5.163, 20.963], [1.048, -0.698, 20.525], [5.658, 2.215, 20.512], [7.426, 5.615, 18.319], [9.066, 4.686, 24.658], [10.219, -0.568, 24.228], [6.226, -0.562, 22.645], [2.38, 1.178, 23.133], [8.308, -0.174, 17.938], [6.255, 8.179, 24.592], [10.195, 2.965, 19.855], [7.631, 4.68, 23.129], [3.451, 6.44, 20.483], [8.747, 2.931, 22.85], [5.033, 7.97, 20.404], [3.817, 4.681, 24.656], [6.673, 6.693, 20.004], [7.634, 8.182, 23.128], [2.585, 8.341, 21.085], [7.194, 8.91, 15.935], [7.766, -0.486, 19.977], [8.323, 5.614, 15.098], [4.964, 6.425, 24.219], [2.379, 4.675, 23.132], [9.068, 8.181, 24.656], [1.895, 2.865, 20.236], [1.006, 4.682, 24.604], [7.631, 1.182, 23.135], [1.993, 1.096, 21.072], [9.893, 0.191, 19.8], [7.946, 8.148, 20.97], [3.372, 0.641, 16.164], [5.085, 5.47, 19.978], [2.733, -0.468, 19.207], [2.624, 6.527, 18.704], [1.476, 8.728, 17.101], [9.068, 1.18, 24.663], [6.255, 4.679, 24.596], [1.007, 1.178, 24.607], [3.496, 2.927, 22.847], [10.955, 5.843, 16.608], [10.248, 8.89, 14.819], [7.01, 2.871, 19.089], [5.778, 0.145, 19.51], [4.457, 8.262, 17.075], [1.977, 7.848, 12.539], [6.235, 1.234, 16.427], [9.758, 6.677, 20.932], [4.77, 4.365, 17.51], [9.205, 5.229, 13.493], [1.481, 3.351, 15.464], [6.395, 7.41, 13.721], [7.013, 8.307, 18.608]]}, "run_times": ["melt and quench of 2 cells with the learned potential PET-MAD, 64 runs (157 atoms): 2,923 to 5,324 s each on 4 vCPUs (AMD EPYC, Intel Xeon).", "r²SCAN relaxation, 126 runs (157 atoms): 111 to 1,093 s each on 16 vCPUs (AMD EPYC, Intel Xeon).", "HSE06 single point, 4 runs (157 atoms): 379 to 848 s each on 16 vCPUs (AMD EPYC, Intel Xeon)."]}